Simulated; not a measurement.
{"material": "amorphous Sb₃₂As₂₈S₄₀", "family": "infrared chalcogenide glasses", "design": {"base": "As", "second": "S", "second_percent": 40, "third": "Sb", "third_percent": 32, "fourth": null, "fourth_percent": 0}, "nominal_atomic_percent": {"As": 28.0, "S": 40.0, "Sb": 32.0}, "method": "One cell of this glass, which learned potentials quenched from the melt and DFT then relaxed. One cell's values scatter about the glass's. The melts were cooled under a load, which was chosen to bring six trial glasses near their measured densities. So fast a quench leaves more disorder than a real glass has, and the composition may really crystallise or unmix. VASP then calculated the cells in r²SCAN+rVV10 at one k-point, without spin. A learned potential proposes how the ions follow a strain or a field, and directions in which it slides are pinned. That can leave one cell's modulus a fifth too high. The moduli are Voigt's averages, an upper bound. Neighbours are counted within 0.4 Å of the sum of their covalent radii but not across four-membered rings, and their means are over the atoms. The mean bond length averages each kind of bond's median. The formation energy is from the elements' crystals and molecules, with no correction. The electrons' responses are plain r²SCAN's. The spectrum is of independent electrons on a finer mesh, with the empty bands raised by HSE06's shift. Tauc's line is fitted where α is 100,000 to 400,000 per cm. The index is at 1550 nm, from that spectrum alone. The index leaves out the defects' absorption, below the Tauc gap or under 0.25 eV in r²SCAN. A nearly gapless cell's index can be a fifth from the others'.", "check_against_measurements": {"summary": "Against measurements on chalcogenide films and glasses, this method's mean error, and its root-mean-square error in a change, were: density 3% low and 4% (32 cases, and 1 with no value); Young's modulus 14% low and 20% (32 cases); index 7% high and 11% (18 cases); dielectric constant κ 4% high and 24% (8 cases, and 2 with no value); Tauc gap 22% low and 29% (27 cases). Over amorphous materials of all sorts, they were 1% high and 2% for 50 bond lengths, and 1% high and 13% for 53 coordination numbers. Between like materials the Tauc gap did no better than predicting no change. There were too few cases to judge dielectric constant κ. No formation energy or thermal conductivity was compared.", "properties": {"density": {"bar": "met", "least_change_taken_as_resolved": "10%"}, "Young's modulus": {"bar": "missed, with an error in a change of 20%, against a bar of 13% and 44% for predicting no change", "least_change_taken_as_resolved": "22%"}, "refractive index": {"bar": "missed, with an error in a change of 11%, against a bar of 3.5% and 22% for predicting no change", "least_change_taken_as_resolved": "13%"}, "mean bond length": {"bar": "missed, with an error in a change of 2.7% among films, against a bar of 2% and 22% for predicting no change", "least_change_taken_as_resolved": "4%"}, "mean coordination number": {"bar": "missed, with an error in a change of 13% (15% among films), against a bar of 10% and 69% for predicting no change", "least_change_taken_as_resolved": "17%"}}, "failed": {"Tauc gap, between like materials": "an error in a change of 29%, against a bar of 9% and 24% for predicting no change"}}, "atoms_in_the_cell": {"As": 28, "S": 40, "Sb": 32}, "density_g_per_cm3": 4.499, "youngs_modulus_gpa": 24.586, "mean_coordination": 2.72, "mean_bond_length_angstrom": 2.524, "formation_energy_ev_per_atom": -0.074, "refractive_index": 3.418, "tauc_gap_ev": 1.099, "bulk_modulus_gpa": 19.243, "shear_modulus_gpa": 9.551, "hse06_gap_between_levels_at_gamma_ev": 1.379, "failures": ["It gave no response to a field. The electrons didn't reach self-consistency."], "structure_from_the_learned_potential": {"cubic_cell_side_angstrom": 13.927, "positions_angstrom": {"As": [[6.906, 5.955, 4.232], [12.141, 3.204, 13.445], [0.116, 1.599, 13.458], [3.614, 12.056, 9.785], [9.694, 7.148, 5.94], [13.183, 5.119, 12.223], [4.625, 5.113, 3.717], [9.079, 8.991, 4.409], [3.019, 9.743, 9.122], [2.382, 10.535, 6.881], [3.198, 11.836, 1.416], [11.186, 6.298, 4.159], [10.97, 12.103, 11.011], [6.584, 12.616, 0.93], [3.311, 0.277, 2.131], [1.177, 3.916, 11.222], [7.13, 2.109, 7.21], [10.011, 7.691, 2.506], [4.928, 7.313, 0.551], [5.759, 0.864, 1.741], [3.347, 6.717, 2.327], [3.197, 13.625, 4.501], [5.617, 13.158, 4.962], [2.37, 12.848, 7.802], [5.353, 11.207, 2.49], [5.334, 0.306, 7.245], [12.984, 13.304, 13.35], [6.692, 8.391, 4.183]], "S": [[8.508, 6.636, 9.601], [10.276, 11.788, 3.05], [3.616, 2.142, 13.204], [9.696, 6.941, 13.095], [6.57, 0.957, 3.831], [2.602, 7.298, 11.788], [1.682, 6.56, 8.577], [3.333, 8.5, 3.667], [3.902, 1.507, 9.654], [7.85, 0.041, 11.866], [10.521, 3.988, 7.795], [11.171, 8.103, 7.322], [7.991, 9.782, 11.281], [7.128, 4.466, 12.725], [4.677, 4.739, 10.484], [13.184, 12.99, 5.084], [1.572, 4.791, 5.522], [4.704, 6.8, 7.273], [9.13, 3.733, 1.623], [4.766, 10.209, 12.314], [7.53, 2.571, 9.35], [13.323, 10.327, 8.39], [0.093, 8.374, 5.175], [1.266, 3.873, 1.669], [10.152, 0.163, 0.472], [9.9, 0.783, 5.19], [11.964, 5.7, 10.426], [0.515, 1.769, 11.266], [3.161, 1.808, 5.284], [0.729, 10.224, 12.286], [5.247, 3.934, 1.932], [13.681, 12.7, 1.517], [10.116, 11.737, 7.037], [4.439, 10.563, 5.968], [12.061, 3.023, 3.338], [13.634, 1.946, 6.906], [10.913, 1.494, 10.81], [11.315, 10.274, 0.006], [5.396, 3.557, 6.744], [0.146, 8.108, 1.57]], "Sb": [[7.62, 7.313, 11.811], [11.887, 13.694, 3.001], [2.972, 8.996, 13.543], [1.205, 12.517, 11.778], [9.54, 1.969, 12.844], [5.41, 2.576, 11.445], [6.235, 12.42, 8.985], [13.877, 12.671, 9.016], [0.918, 8.363, 10.309], [12.29, 9.953, 6.077], [11.657, 13.911, 6.825], [5.279, 8.27, 9.162], [9.814, 3.988, 3.948], [10.165, 9.735, 10.14], [2.678, 4.345, 13.501], [13.85, 5.929, 7.001], [3.452, 3.68, 8.652], [4.49, 12.54, 13.09], [8.911, 12.447, 5.018], [9.593, 4.379, 10.048], [12.032, 9.458, 2.227], [6.835, 5.612, 6.928], [6.634, 9.047, 1.536], [12.888, 3.699, 8.61], [9.291, 13.792, 9.813], [12.864, 4.668, 1.667], [1.14, 9.585, 3.293], [6.465, 10.129, 7.293], [9.229, 12.112, 13.119], [7.198, 5.258, 1.078], [0.857, 2.573, 4.776], [11.563, 8.357, 12.336]]}}, "structure_relaxed_by_dft": {"cubic_cell_side_angstrom": 13.9, "positions_angstrom": {"As": [[6.906, 6.0, 4.165], [12.104, 3.201, 13.387], [0.102, 1.569, 13.464], [3.686, 11.983, 9.8], [9.709, 7.183, 5.926], [13.198, 5.099, 12.197], [4.583, 5.211, 3.815], [9.083, 9.036, 4.371], [3.027, 9.701, 9.063], [2.445, 10.569, 6.833], [3.177, 11.872, 1.387], [11.214, 6.308, 4.155], [10.927, 12.048, 11.027], [6.596, 12.664, 0.967], [3.304, 0.323, 2.159], [1.198, 3.875, 11.16], [7.278, 2.056, 7.208], [10.041, 7.688, 2.471], [4.892, 7.281, 0.524], [5.754, 0.934, 1.739], [3.309, 6.749, 2.333], [3.185, 13.575, 4.508], [5.651, 13.146, 4.913], [2.479, 12.872, 7.819], [5.33, 11.168, 2.45], [5.457, 0.27, 7.246], [12.927, 13.228, 13.303], [6.694, 8.451, 4.14]], "S": [[8.369, 6.574, 9.563], [10.164, 11.827, 2.936], [3.61, 2.139, 13.243], [9.582, 6.873, 13.066], [6.557, 1.05, 3.844], [2.619, 7.296, 11.77], [1.693, 6.402, 8.615], [3.37, 8.592, 3.586], [3.685, 1.574, 9.633], [7.854, 0.052, 11.839], [10.459, 4.019, 7.752], [11.135, 8.08, 7.371], [7.954, 9.704, 11.287], [7.012, 4.372, 12.715], [4.659, 4.727, 10.429], [13.141, 12.876, 5.078], [1.455, 4.764, 5.421], [4.677, 6.769, 7.185], [9.121, 3.77, 1.614], [4.785, 10.236, 12.304], [7.538, 2.534, 9.379], [13.351, 10.352, 8.424], [0.184, 8.345, 5.271], [1.216, 4.0, 1.642], [10.11, 0.227, 0.479], [9.939, 0.771, 5.177], [11.976, 5.71, 10.416], [0.518, 1.74, 11.273], [3.129, 1.776, 5.328], [0.707, 10.173, 12.173], [5.148, 3.885, 2.092], [13.671, 12.604, 1.493], [10.074, 11.662, 6.975], [4.513, 10.48, 5.938], [12.004, 3.047, 3.373], [13.586, 1.898, 6.925], [10.912, 1.508, 10.748], [11.308, 10.22, 13.893], [5.555, 3.486, 6.654], [0.173, 8.174, 1.625]], "Sb": [[7.492, 7.262, 11.78], [11.894, 13.657, 2.968], [2.94, 9.032, 13.506], [1.231, 12.5, 11.806], [9.508, 1.994, 12.765], [5.314, 2.527, 11.39], [6.31, 12.369, 9.007], [0.031, 12.714, 9.022], [0.927, 8.283, 10.234], [12.301, 9.899, 6.11], [11.602, 13.81, 6.828], [5.254, 8.209, 9.117], [9.768, 4.031, 3.956], [10.135, 9.663, 10.15], [2.665, 4.363, 13.461], [13.803, 5.842, 7.027], [3.493, 3.711, 8.514], [4.555, 12.582, 13.073], [8.865, 12.421, 4.968], [9.521, 4.365, 10.013], [12.009, 9.5, 2.237], [6.84, 5.637, 6.852], [6.64, 9.032, 1.47], [12.798, 3.616, 8.63], [9.297, 13.741, 9.768], [12.745, 4.688, 1.645], [1.142, 9.641, 3.372], [6.521, 10.089, 7.32], [9.195, 12.11, 13.14], [7.071, 5.178, 1.103], [0.816, 2.483, 4.778], [11.489, 8.247, 12.354]]}}, "run_times": ["melt and quench on a learned NEP in LAMMPS, and an anneal on PET-MAD-S 1.6, 6 runs (100 atoms): 890 to 1,351 s each on 4 vCPUs (AMD EPYC).", "r²SCAN+rVV10 relaxation in VASP, 6 runs (100 atoms): 301 to 1,568 s each on 16 vCPUs (AMD EPYC).", "r²SCAN response to a field in VASP, 3 runs (100 atoms): 1,435 to 3,925 s each on 16 vCPUs (AMD EPYC).", "r²SCAN+rVV10 force constants in VASP, 3 runs (100 atoms): 399 to 472 s each on 16 vCPUs (AMD EPYC, Intel Xeon).", "r²SCAN+rVV10 elastic constants in VASP, 6 runs (100 atoms): 712 to 1,285 s each on 16 vCPUs (AMD EPYC, Intel Xeon).", "HSE06 levels in VASP, 4 runs (100 atoms): 136 to 244 s each on 16 vCPUs (AMD EPYC).", "r²SCAN optical spectrum in VASP, 4 runs (100 atoms): 357 to 744 s each on 16 vCPUs (AMD EPYC).", "r²SCAN response to a field in VASP, with no result: 8,229 s on 16 vCPUs (AMD EPYC)."]}